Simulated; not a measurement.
{"formula": "Sr2MgSi2O7", "space_group": "P-42_1m", "property": "large polarons", "method": {"name": "r²SCAN, by Fröhlich's model and Feynman's solution of it, from the band masses, the Born charges and the vibrations at Γ", "program": "dft", "known_error": "In our tests on six simple semiconductors and halides, the electrons' coupling lay within 20% of the value that follows from measurements in five (listed by Devreese, arXiv:cond-mat/0004497) and was half of it in CuCl (whose measured phonon we took from memory), and holes, edges of d or f bands and compounds of Pb, Bi or Po weren't tested."}, "notes": ["Masses are in electron masses, at the polar phonons' energy from each band edge, and α is the Fröhlich coupling. The model leaves out short-range forces, which can trap a carrier whatever its α.", "The remaining notes are on the crystal's structure and ground state.", "The gap in r²SCAN is typically 20 to 30% too narrow, by our tests."], "caution": "Some of these results are doubtful; see the notes after them.", "values": {"electron_frohlich_coupling": 2.73, "electron_polaron_binding_meV": 153, "electron_polaron_mass_m_e": 0.8, "hole_frohlich_coupling": 9.87, "hole_polaron_binding_meV": null, "hole_polaron_mass_m_e": null, "mean_longitudinal_polar_phonon_meV": 54}, "structure": {"cell": {"a": 8.013, "c": 5.163}, "sites": [["Sr", "4e", 0.1653, 0.6653, 0.492], ["Mg", "2a", 0, 0, 0], ["Si", "4e", 0.3613, 0.8613, 0.0561], ["O", "2c", 0, 0.5, 0.8369], ["O", "4e", 0.3601, 0.8601, 0.7454], ["O", "8f", 0.0794, 0.1899, 0.8019]], "relaxed_in": "r²SCAN", "starting_structure": "a measured one from the Crystallography Open Database"}, "ground_state": {"method": "r²SCAN", "program": "dft", "energy_above_hull_meV_per_atom": 0, "magnetic_order": "none"}, "notes_on_the_results": {"notes": ["ε∞ is 2.71 and ε₀ is 7.83, and 1/ε∞ − 1/ε₀, as a mean over directions, is 0.240. The longitudinal polar modes that screen most lie between 22 and 130 meV. One mean stands for them only roughly.", "Electrons, at Γ: the conductivity mass is 0.46, and α uses ⟨√m⟩² = 0.46. Summed over the polar modes, α is 2.73, and with a mean phonon of 54 meV the length √(ħ/2mω) is 12.4 Å. The polaron is bound by 153 meV, and its mass is 0.80.", "Holes, at Z: the conductivity mass is 4.2, and α uses ⟨√m⟩² = 5.8, over 3 bands. Summed over the polar modes, α is 9.87, and with a mean phonon of 54 meV the length √(ħ/2mω) is 3.5 Å. The polaron is bound by 710 meV, and its mass is 5300. With the band's anisotropy, the coupling is taken to add to the polaron's mass as α = 16.62 would in a round band. The bands' mixing, which is left out, would make the polaron heavier. By direction and band, the masses run from about 1.4 to 200 or more, so one mass stands for them only roughly. The polaron's binding and mass count as no value, since so strongly coupled a carrier may well trap itself and hop, which a large polaron's model doesn't describe.", "The remaining notes are on the crystal's structure and ground state.", "Learned potentials relaxed some other structures of this formula and put them higher, and DFT didn't calculate them, so one may still be lower."]}, "run_times": {"this_property": ["r²SCAN DFPT Γ-point phonons, permittivity and Born charges with their ground state (24 atoms, 24 k-points, further k-points of its own for the field's response): 62 s on 16 vCPUs (AMD EPYC).", "r²SCAN single point with band energies, 2 runs (24 atoms, 24 k-points, bands at 49 k-points): 14 to 15 s each on 16 vCPUs (AMD EPYC).", "Together these used 24 vCPU-minutes."]}}